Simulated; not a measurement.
{"material": "amorphous Hf₀.₈P₀.₂O₁.₈N₀.₂ on monolayer MoS₂", "family": "amorphous insulators on monolayer channels", "design": {"channel": "MoS2", "host": "Hf", "guest": "P", "share": 0.2, "nitrogen": 0.1}, "what": "one periodic stack of amorphous Hf₀.₈P₀.₂O₁.₈N₀.₂ and monolayer MoS₂, with two interfaces", "formula": "Hf30Mo12H8N8O72P8S24", "method": "A stack is periodic, with one perfect trigonal prismatic sheet of 12 formula units between the two faces of a film of the insulator. The film was melted and quenched alone by the learned potential PET-MAD, with every mass set to 25 u, and four hydrogens on each face, which extra anions balance (two H₂O in an oxide). Restraints kept it within 21 Å, the anions apart, and each hydrogen on an anion near its face. That potential, with D3's dispersion, laid the sheet on the film and set the stack's height. Then r²SCAN+rVV10 relaxed its atoms for up to about eight steps at Γ, and r²SCAN at one other k-point lined up the sheet and the film's middle by the potentials at their atoms. The insulator's edges are medians over 6 cells of the glass alone, which PET-MAD quenched and r²SCAN relaxed. They are from PBE0 with 1/ε∞ of exact exchange, in one snapshot of PET-MAD's zero-point and 300 K vibrations. The sheet is cut from the 2H crystal, as r²SCAN+rVV10 relaxes that. Its edges are the free sheet's in HSE06, each moved as spin–orbit coupling moves r²SCAN's. The code is our DFT code, but for the crystal, the spin–orbit shifts and the glass's ε∞, which are VASP's.", "check_against_measurements": {"summary": "This method failed its check, against 20 barriers for holes by photoemission on MoS₂ and WS₂ of one or more layers. A change of insulator was 1.31 eV off (root mean square), where 0.5 was allowed and predicting no change gives 1.28. The values were 1.0 eV off, and the worst, one each of TiO₂ and ZnO, 2.5 eV. Three changes of channel on silica were 0.95 eV off, against 0.57. Six conduction edges by internal photoemission were from 0.4 eV too low to 1.4 eV too high. These figures are from before hydrogen was tethered to the anions in the melt. The channel's gap, which the barrier for electrons subtracts, is unchecked, as are the density, the permittivity and the bonds.", "properties": {}}, "caveats": ["The barriers rest on the dipoles of the film's faces, which the potential and the assumed amount of hydrogen set, and the standard errors leave that out. The potential feels no long-range field, and nothing keeps a film unpolarised. So a stack's barriers are for the film's middle, between faces whose own can differ by 2 eV. An insulator that is grown on a sheet may meet it quite differently, and its screening of the sheet's gap isn't included.", "A stack has a gap if r²SCAN gives it over 0.3 eV at its one k-point. The others are averaged in, and the mean is unsound if they are the majority.", "By our own rule, a cell is partly crystallised if its cations' strongest Bragg peak is over half a perfect crystal's. Glassy ones have 0.15 to 0.4 of it, and some lie between.", "The hybrid's gaps of these glasses can miss those of real films by about 2 eV either way. Silica's is 9.9 eV against a measured 8.9 (Afanas'ev and Stesmans, 2000).", "The quick quench leaves defects in some films, such as molecules of water, or silicon with under four anions."], "against_photoemission": "This very pair wasn't compared. In the check's HfO₂ on multilayer MoS₂, the barrier for holes is 0.19 eV above the median of 2 series of measurements (whose values span 0.2 eV). Nitrogen moves the valence edge, and this design may miss by another amount.", "this_stack": {"electron_barrier_ev": 2.253, "hole_barrier_ev": 1.608, "r2scan_gap_at_one_k_point_ev": 1.952}, "mean_of_all_stacks": {"electron_barrier_ev": 2.247, "hole_barrier_ev": 1.617, "percent_with_a_gap": 81.25}, "partly_crystallised": false, "strongest_bragg_peak_of_the_cations": 0.204, "closest_pair_across_without_hydrogen": {"atoms": "S–O", "angstrom": 2.87}, "hydrogens_on_no_anion": 0, "oxygens_with_two_or_more_hydrogens": 0, "quench_ps": 14.4, "structure_from_learned_potential": {"lattice_angstrom": [[11.0, 0.0, 0.0], [-5.5, 9.526, 0.0], [0.0, 0.0, 26.554]], "sites_fractional": [["Mo", 0.1712, 0.6686, 0.0617], ["S", 0.8377, 0.3358, 0.0031], ["S", 0.839, 0.3375, 0.12], ["Mo", 0.3379, 0.0031, 0.0622], ["S", 0.0056, 0.6698, 0.0027], ["S", 0.0045, 0.6697, 0.1198], ["Mo", 0.1718, 0.1695, 0.0615], ["S", 0.8386, 0.8359, 0.0029], ["S", 0.8389, 0.8359, 0.12], ["Mo", 0.3381, 0.5017, 0.0615], ["S", 0.0051, 0.1688, 0.0029], ["S", 0.0055, 0.1699, 0.12], ["Mo", 0.505, 0.835, 0.0621], ["S", 0.1722, 0.5021, 0.0031], ["S", 0.1714, 0.5022, 0.12], ["Mo", 0.5045, 0.3374, 0.0624], ["S", 0.1723, 0.003, 0.0031], ["S", 0.1704, 0.0027, 0.1202], ["Mo", 0.6719, 0.6692, 0.0615], ["S", 0.3385, 0.3358, 0.0031], ["S", 0.3371, 0.3362, 0.1204], ["Mo", 0.8394, 0.0024, 0.0616], ["S", 0.5048, 0.6695, 0.003], ["S", 0.5044, 0.6678, 0.12], ["Mo", 0.6716, 0.1705, 0.062], ["S", 0.3392, 0.8361, 0.0042], ["S", 0.3378, 0.8354, 0.1205], ["Mo", 0.8384, 0.5031, 0.0613], ["S", 0.5046, 0.1724, 0.0047], ["S", 0.5048, 0.1704, 0.1209], ["Mo", 0.005, 0.8361, 0.0613], ["S", 0.6712, 0.5022, 0.0031], ["S", 0.6728, 0.5038, 0.1204], ["Mo", 0.0049, 0.3355, 0.0614], ["S", 0.6719, 0.0028, 0.0038], ["S", 0.6725, 0.0034, 0.12], ["Hf", 0.7616, 0.9747, 0.6454], ["O", 0.0408, 0.2585, 0.7347], ["O", 0.691, 0.2045, 0.7758], ["Hf", 0.138, 0.4997, 0.7424], ["P", 0.1055, 0.249, 0.685], ["N", 0.4956, 0.6555, 0.4292], ["O", 0.1773, 0.3461, 0.5792], ["O", 0.5112, 0.6444, 0.5247], ["O", 0.9728, 0.7148, 0.6324], ["O", 0.0833, 0.5217, 0.8912], ["O", 0.9101, 0.7479, 0.4261], ["Hf", 0.8442, 0.1654, 0.7737], ["O", 0.203, 0.062, 0.5965], ["O", 0.9299, 0.2743, 0.5127], ["N", 0.8954, 0.6561, 0.8554], ["Hf", 0.0829, 0.5091, 0.4429], ["O", 0.8258, 0.7394, 0.7444], ["O", 0.7216, 0.3358, 0.5932], ["O", 0.47, 0.8643, 0.7521], ["O", 0.8014, 0.8216, 0.3185], ["O", 0.6521, 0.4893, 0.6425], ["Hf", 0.2734, 0.8934, 0.7672], ["O", 0.5303, 0.2204, 0.4242], ["O", 0.0989, 0.3299, 0.4331], ["P", 0.4157, 0.574, 0.4786], ["Hf", 0.5297, 0.3261, 0.4896], ["O", 0.6477, 0.4908, 0.4354], ["O", 0.9094, 0.938, 0.8816], ["O", 0.2799, 0.9639, 0.3923], ["O", 0.7449, 0.6164, 0.5436], ["O", 0.9867, 0.8249, 0.5245], ["Hf", 0.2974, 0.0849, 0.6633], ["O", 0.8942, 0.9657, 0.5887], ["Hf", 0.9056, 0.1382, 0.446], ["N", 0.2237, 0.6863, 0.7975], ["Hf", 0.2512, 0.7409, 0.5287], ["O", 0.2617, 0.8319, 0.5926], ["Hf", 0.5717, 0.2579, 0.7382], ["Hf", 0.5641, 0.8221, 0.2985], ["O", 0.2883, 0.4844, 0.7911], ["Hf", 0.0967, 0.6866, 0.8566], ["Hf", 0.4133, 0.0171, 0.45], ["Hf", 0.6629, 0.6152, 0.7076], ["N", 0.5045, 0.2182, 0.6571], ["Hf", 0.8742, 0.6101, 0.4809], ["O", 0.061, 0.8188, 0.3273], ["O", 0.7051, 0.7443, 0.6372], ["O", 0.3544, 0.3496, 0.373], ["O", 0.2012, 0.1868, 0.6915], ["O", 0.7955, 0.9308, 0.4183], ["Hf", 0.5608, 0.5499, 0.5825], ["O", 0.5461, 0.8669, 0.6592], ["O", 0.9078, 0.5008, 0.4164], ["Hf", 0.2266, 0.2478, 0.4273], ["N", 0.8007, 0.2059, 0.3995], ["O", 0.0367, 0.5644, 0.703], ["O", 0.6335, 0.1995, 0.3364], ["Hf", 0.432, 0.6855, 0.8103], ["O", 0.5985, 0.8188, 0.228], ["O", 0.2757, 0.5711, 0.49], ["O", 0.5821, 0.4417, 0.7467], ["O", 0.051, 0.1145, 0.5034], ["O", 0.0717, 0.209, 0.8733], ["O", 0.3962, 0.5476, 0.6174], ["O", 0.1834, 0.5711, 0.5992], ["Hf", 0.2402, 0.8089, 0.35], ["O", 0.3814, 0.4185, 0.474], ["P", 0.9401, 0.0722, 0.8546], ["O", 0.741, 0.3811, 0.4948], ["O", 0.8178, 0.104, 0.8501], ["O", 0.668, 0.4676, 0.3398], ["O", 0.4722, 0.8347, 0.8649], ["O", 0.0999, 0.8574, 0.8033], ["O", 0.31, 0.6853, 0.6917], ["O", 0.3713, 0.1016, 0.742], ["P", 0.6564, 0.3437, 0.6421], ["O", 0.4357, 0.855, 0.4876], ["Hf", 0.7235, 0.2096, 0.5348], ["O", 0.5064, 0.0425, 0.9132], ["O", 0.9901, 0.162, 0.6468], ["N", 0.0538, 0.6118, 0.5009], ["P", 0.2357, 0.4712, 0.6159], ["O", 0.7825, 0.0338, 0.7152], ["Hf", 0.5292, 0.526, 0.3789], ["O", 0.3599, 0.5599, 0.8773], ["Hf", 0.7147, 0.3543, 0.3939], ["O", 0.7453, 0.3569, 0.6885], ["O", 0.6508, 0.7504, 0.8243], ["O", 0.1974, 0.6514, 0.3931], ["Hf", 0.9847, 0.1751, 0.5651], ["O", 0.3094, 0.1581, 0.4742], ["O", 0.0021, 0.3785, 0.8002], ["Hf", 0.8782, 0.776, 0.5883], ["O", 0.2208, 0.8848, 0.6919], ["O", 0.7267, 0.0404, 0.4926], ["Hf", 0.5987, 0.8713, 0.448], ["O", 0.5213, 0.6846, 0.7269], ["P", 0.4081, 0.9283, 0.8743], ["N", 0.1847, 0.4132, 0.6721], ["O", 0.7758, 0.1174, 0.594], ["O", 0.529, 0.6383, 0.3223], ["O", 0.4806, 0.3649, 0.558], ["O", 0.2411, 0.9025, 0.4951], ["O", 0.4047, 0.0024, 0.8265], ["Hf", 0.8956, 0.8107, 0.8136], ["O", 0.9557, 0.0388, 0.7984], ["Hf", 0.1408, 0.7065, 0.649], ["N", 0.5458, 0.9738, 0.3973], ["P", 0.4651, 0.7811, 0.7044], ["O", 0.3841, 0.8209, 0.3034], ["Hf", 0.9305, 0.8841, 0.3787], ["O", 0.5239, 0.1395, 0.5154], ["Hf", 0.1494, 0.4153, 0.8534], ["Hf", 0.1613, 0.0124, 0.5255], ["O", 0.0554, 0.0855, 0.3986], ["O", 0.2597, 0.8464, 0.8967], ["P", 0.6724, 0.0978, 0.3633], ["O", 0.7084, 0.0194, 0.3226], ["H", 0.6197, 0.8817, 0.2001], ["H", 0.7618, 0.7275, 0.3057], ["H", 0.6398, 0.4239, 0.3072], ["H", 0.0137, 0.7864, 0.2955], ["H", 0.38, 0.6088, 0.909], ["H", 0.6653, 0.794, 0.8571], ["H", 0.6045, 0.0846, 0.9039], ["H", 0.8148, 0.5803, 0.8755]]}, "structure_after_r2scan": {"lattice_angstrom": [[11.0, 0.0, 0.0], [-5.5, 9.526, 0.0], [0.0, 0.0, 26.554]], "sites_fractional": [["Mo", 0.2441, 0.6847, 0.0641], ["S", 0.9104, 0.351, 0.0052], ["S", 0.9121, 0.3524, 0.1231], ["Mo", 0.4114, 0.0186, 0.0641], ["S", 0.0772, 0.6846, 0.0051], ["S", 0.0776, 0.6854, 0.1226], ["Mo", 0.2447, 0.185, 0.0639], ["S", 0.9115, 0.852, 0.0048], ["S", 0.9114, 0.8519, 0.1226], ["Mo", 0.4113, 0.5184, 0.0639], ["S", 0.0779, 0.1848, 0.005], ["S", 0.0778, 0.1848, 0.1226], ["Mo", 0.5774, 0.8511, 0.0642], ["S", 0.2445, 0.5183, 0.0051], ["S", 0.2444, 0.5181, 0.1227], ["Mo", 0.5781, 0.3528, 0.0648], ["S", 0.2456, 0.0188, 0.0048], ["S", 0.2444, 0.0183, 0.1227], ["Mo", 0.7449, 0.6855, 0.0637], ["S", 0.4119, 0.3519, 0.0053], ["S", 0.4103, 0.3519, 0.123], ["Mo", 0.9112, 0.0182, 0.0638], ["S", 0.5776, 0.6853, 0.0048], ["S", 0.578, 0.6843, 0.1225], ["Mo", 0.7449, 0.1856, 0.0647], ["S", 0.4107, 0.8507, 0.0058], ["S", 0.4106, 0.8513, 0.1229], ["Mo", 0.9111, 0.5182, 0.064], ["S", 0.5794, 0.1878, 0.0067], ["S", 0.5776, 0.1852, 0.1234], ["Mo", 0.078, 0.8521, 0.0637], ["S", 0.7443, 0.5181, 0.0052], ["S", 0.7454, 0.5199, 0.123], ["Mo", 0.0776, 0.3514, 0.0639], ["S", 0.7437, 0.0187, 0.0053], ["S", 0.7446, 0.0179, 0.1228], ["Hf", 0.7381, 0.9712, 0.6437], ["O", 0.0163, 0.2527, 0.7327], ["O", 0.6713, 0.1991, 0.7738], ["Hf", 0.1184, 0.492, 0.7409], ["P", 0.0833, 0.2412, 0.6836], ["N", 0.4721, 0.6517, 0.4268], ["O", 0.1557, 0.3405, 0.5778], ["O", 0.4938, 0.6432, 0.522], ["O", 0.9505, 0.7109, 0.632], ["O", 0.0673, 0.5137, 0.892], ["O", 0.8906, 0.7483, 0.4256], ["Hf", 0.8227, 0.1579, 0.7728], ["O", 0.177, 0.0524, 0.5968], ["O", 0.9095, 0.2741, 0.5114], ["N", 0.8758, 0.6452, 0.8544], ["Hf", 0.0595, 0.5039, 0.4429], ["O", 0.8064, 0.7311, 0.7441], ["O", 0.6952, 0.3308, 0.5921], ["O", 0.4476, 0.8577, 0.7517], ["O", 0.7701, 0.8154, 0.3191], ["O", 0.625, 0.483, 0.6416], ["Hf", 0.2532, 0.887, 0.7673], ["O", 0.5107, 0.2171, 0.4237], ["O", 0.0776, 0.326, 0.4321], ["P", 0.3945, 0.5714, 0.4766], ["Hf", 0.5079, 0.3246, 0.4884], ["O", 0.6238, 0.4868, 0.4338], ["O", 0.8881, 0.9298, 0.8807], ["O", 0.2569, 0.9543, 0.3927], ["O", 0.7262, 0.6157, 0.5432], ["O", 0.9681, 0.8234, 0.5237], ["Hf", 0.2727, 0.0744, 0.6634], ["O", 0.8678, 0.9614, 0.5864], ["Hf", 0.8854, 0.1348, 0.4449], ["N", 0.2045, 0.6783, 0.7983], ["Hf", 0.233, 0.7392, 0.5286], ["O", 0.2429, 0.8257, 0.5936], ["Hf", 0.5502, 0.2537, 0.7373], ["Hf", 0.5443, 0.82, 0.2991], ["O", 0.2691, 0.4784, 0.7897], ["Hf", 0.0784, 0.6773, 0.8574], ["Hf", 0.3942, 0.014, 0.4494], ["Hf", 0.6433, 0.611, 0.7065], ["N", 0.4795, 0.2119, 0.6568], ["Hf", 0.8559, 0.6108, 0.4811], ["O", 0.0359, 0.8152, 0.3263], ["O", 0.6844, 0.7404, 0.6365], ["O", 0.3326, 0.3448, 0.372], ["O", 0.1736, 0.1736, 0.6917], ["O", 0.7745, 0.9279, 0.4171], ["Hf", 0.5409, 0.5503, 0.5813], ["O", 0.5223, 0.8619, 0.6586], ["O", 0.8868, 0.5006, 0.4172], ["Hf", 0.2053, 0.2449, 0.4265], ["N", 0.7829, 0.2064, 0.3992], ["O", 0.0143, 0.5548, 0.7028], ["O", 0.6153, 0.1989, 0.3364], ["Hf", 0.4122, 0.6785, 0.8093], ["O", 0.5784, 0.8238, 0.2281], ["O", 0.255, 0.5689, 0.4891], ["O", 0.5599, 0.4378, 0.7457], ["O", 0.0314, 0.1124, 0.5028], ["O", 0.0491, 0.2005, 0.8726], ["O", 0.374, 0.5485, 0.6144], ["O", 0.1545, 0.5607, 0.5996], ["Hf", 0.2146, 0.802, 0.349], ["O", 0.3587, 0.4153, 0.473], ["P", 0.919, 0.0634, 0.8533], ["O", 0.7195, 0.3802, 0.4938], ["O", 0.7958, 0.0939, 0.8488], ["O", 0.6478, 0.4652, 0.3385], ["O", 0.4573, 0.8301, 0.864], ["O", 0.0809, 0.85, 0.8043], ["O", 0.2877, 0.6777, 0.6919], ["O", 0.3509, 0.094, 0.7416], ["P", 0.6307, 0.3383, 0.6412], ["O", 0.4168, 0.8523, 0.4872], ["Hf", 0.7024, 0.2089, 0.5338], ["O", 0.488, 0.0369, 0.9133], ["O", 0.9681, 0.1565, 0.645], ["N", 0.0349, 0.6113, 0.5008], ["P", 0.2136, 0.4653, 0.6146], ["O", 0.7606, 0.0257, 0.7142], ["Hf", 0.5059, 0.5222, 0.3765], ["O", 0.3408, 0.5536, 0.8759], ["Hf", 0.6946, 0.3537, 0.3938], ["O", 0.7219, 0.3531, 0.687], ["O", 0.6333, 0.7437, 0.8235], ["O", 0.1729, 0.6449, 0.3921], ["Hf", 0.9615, 0.1716, 0.5636], ["O", 0.2891, 0.1554, 0.4732], ["O", 0.983, 0.3704, 0.8001], ["Hf", 0.8596, 0.7758, 0.5873], ["O", 0.1967, 0.8752, 0.6925], ["O", 0.7092, 0.0378, 0.4924], ["Hf", 0.5794, 0.8678, 0.4481], ["O", 0.5015, 0.6799, 0.7259], ["P", 0.3902, 0.9204, 0.8748], ["N", 0.1683, 0.4057, 0.6711], ["O", 0.7537, 0.1162, 0.5933], ["O", 0.5007, 0.6307, 0.3196], ["O", 0.4609, 0.3659, 0.5568], ["O", 0.2242, 0.902, 0.4964], ["O", 0.3823, 0.9933, 0.8274], ["Hf", 0.8759, 0.8006, 0.8132], ["O", 0.9371, 0.0323, 0.7973], ["Hf", 0.1161, 0.6985, 0.6487], ["N", 0.5295, 0.9735, 0.398], ["P", 0.4432, 0.7749, 0.7039], ["O", 0.3638, 0.8187, 0.3043], ["Hf", 0.9083, 0.8811, 0.3777], ["O", 0.5032, 0.1372, 0.5145], ["Hf", 0.1293, 0.4068, 0.8523], ["Hf", 0.1423, 0.011, 0.525], ["O", 0.0355, 0.0809, 0.3977], ["O", 0.2441, 0.8349, 0.8986], ["P", 0.6544, 0.0976, 0.3631], ["O", 0.6887, 0.0182, 0.3224], ["H", 0.6258, 0.8984, 0.2042], ["H", 0.7381, 0.7244, 0.3041], ["H", 0.6211, 0.42, 0.3061], ["H", 0.9967, 0.7938, 0.2929], ["H", 0.359, 0.6048, 0.9071], ["H", 0.6468, 0.7896, 0.8559], ["H", 0.5853, 0.0826, 0.9025], ["H", 0.7948, 0.568, 0.8742]]}, "definitions": "The barrier for holes is the channel's valence edge less the insulator's, and that for electrons is the insulator's conduction edge less the channel's. By our own rule, the glass's valence edge passes over one filled level for every 20 anions, which in oxides usually puts it 0.2 to 0.7 eV under the highest, and with nitrogen can put it further. Its conduction edge passes over up to as many empty levels that are spread over fewer than ten atoms.", "run_times": ["r²SCAN and HSE06 on the channel in our DFT code, 2 runs (3 to 12 atoms): 8 to 30 s each on 16 vCPUs (AMD EPYC, Intel Xeon).", "melt, quench and vibrations of the glass with PET-MAD, 6 runs (105 atoms): 2,264 to 3,047 s each on 4 vCPUs (AMD EPYC).", "r²SCAN relaxation of the glass in our DFT code, 6 runs (105 atoms): 192 to 1,246 s each on 16 vCPUs (AMD EPYC, Intel Xeon).", "levels of the glass in our DFT code, once with HSE06 and twice with dielectric-dependent PBE0, 6 runs (105 atoms): 442 to 782 s each on 16 vCPUs (AMD EPYC).", "melt and quench of the film with PET-MAD, 16 runs (126 atoms): 1,918 to 2,614 s each on 4 vCPUs (AMD EPYC).", "relaxation of the sheet on the film with PET-MAD and D3, 16 runs (162 atoms): 394 to 1,033 s each on 4 vCPUs (AMD EPYC, Intel Xeon).", "r²SCAN+rVV10 relaxation of the stack in our DFT code, 16 runs (162 atoms): 95 to 273 s each on 16 vCPUs (AMD EPYC)."]}